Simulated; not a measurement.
{"formula": "K2Ni(CO3)(PO4)", "space_group": "P2_1/m", "property": "Bader charges", "method": {"name": "r²SCAN+U (U = 2.4 eV on Ni), with Bader's analysis of the density", "program": "our DFT code", "known_error": "In our tests on over 100 crystals, our DFT code's and VASP's mean charges of an element differed by 0.01 e in the median, and by about 0.3 e at most, in perchlorates, where our DFT code's match a calculation with all the electrons."}, "notes": ["Sites are numbered by element in the order of the structure's list, and are given only where an element's atoms differ by 0.05 e or more.", "A Bader charge is not an oxidation state: in a salt it's usually smaller, and in an alloy it also counts how the atoms share the space.", "Our own script averages the atoms' charges, and gives any maximum of the density on a bond between two like atoms of a non-metal or metalloid to those atoms.", "The remaining notes are on the crystal's structure and ground state.", "In our tests on oxides, the gap in r²SCAN with a U missed measured ones by 0.5 eV on average, and was about as often too wide as too narrow.", "r²SCAN+U can choose the wrong magnetic order, or give one to a crystal that really has none."], "structure": {"cell": {"a": 5.317, "b": 6.919, "c": 9.46, "beta": 91.72}, "sites": [["K", "4f", 0.2542, 0.0312, 0.2456], ["Ni", "2e", 0.2199, 0.25, 0.8588], ["C", "2e", 0.2628, 0.25, 0.6087], ["P", "2e", 0.7226, 0.25, 0.0708], ["O", "2e", 0.0501, 0.25, 0.6726], ["O", "2e", 0.2858, 0.25, 0.4798], ["O", "2e", 0.4363, 0.25, 0.0239], ["O", "2e", 0.4499, 0.25, 0.7008], ["O", "2e", 0.8828, 0.25, 0.9371], ["O", "4f", 0.2288, 0.5675, 0.8401]], "relaxed_in": "r²SCAN+U (U = 2.4 eV on Ni)", "starting_structure": "a calculated one from the Materials Project"}, "values": {"mean_charges_e": {"K": 0.88, "Ni": 1.5, "C": 2.41, "P": 3.85, "O": -1.36}, "charges_of_unlike_sites_e": {"O1": -1.13, "O2": -1.26, "O3": -1.45, "O4": -1.14, "O5": -1.49, "O6": -1.53}, "mean_basin_volumes_Å3": {"K": 18.1, "Ni": 8.6, "C": 3.3, "P": 2.9, "O": 15.7}}, "ground_state": {"method": "r²SCAN+U", "program": "our DFT code", "energy_above_hull_meV_per_atom": 62, "magnetic_order": "antiferromagnetic"}, "notes_on_the_results": {"notes": ["The basins leave out 8% of the cell, where the density is under 0.001 electrons per bohr³."]}, "run_times": {"this_property": ["Our DFT code, r²SCAN+U single point with Bader charges (48 atoms, 60 k-points, spin-polarised): 57 s on 16 vCPUs (AMD EPYC)."]}}